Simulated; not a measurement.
{"formula": "ScTiN2", "space_group": "P4/mmm", "property": "Bader charges", "method": {"name": "r²SCAN, with Bader's analysis of the density", "program": "our DFT code", "known_error": "In our tests on over 100 crystals, our DFT code's and VASP's mean charges of an element differed by 0.01 e in the median, and by about 0.3 e at most, in perchlorates, where our DFT code's match a calculation with all the electrons."}, "notes": ["A Bader charge is not an oxidation state: in a salt it's usually smaller, and in an alloy it also counts how the atoms share the space.", "Our own script averages the atoms' charges, and gives any maximum of the density on a bond between two like atoms of a non-metal or metalloid to those atoms.", "Electrons between the atoms, as in an electride, count as an atom's unless the density has a maximum there."], "values": {"mean_charges_e": {"Sc": 1.82, "Ti": 1.86, "N": -1.84}, "mean_basin_volumes_Å3": {"Sc": 8.1, "Ti": 8.2, "N": 12.5}}, "structure": {"cell": {"a": 3.084, "c": 4.347}, "sites": [["Sc", "1a", 0, 0, 0], ["Ti", "1d", 0.5, 0.5, 0.5], ["N", "1b", 0, 0, 0.5], ["N", "1c", 0.5, 0.5, 0]], "relaxed_in": "r²SCAN", "starting_structure": "a calculated one from the Open Quantum Materials Database"}, "ground_state": {"method": "r²SCAN", "program": "our DFT code", "energy_above_hull_meV_per_atom": 37, "magnetic_order": "none"}, "notes_on_the_results": {"notes": ["The remaining notes are on the crystal's structure and ground state.", "The crystal lies 37 meV per atom above another structure of this formula, one from Alexandria in space group R-3m."]}, "run_times": {"this_property": ["Our DFT code, r²SCAN single point with Bader charges (4 atoms, 4,950 k-points): 10 s on 4 vCPUs (AMD EPYC)."]}}